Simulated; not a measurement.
{"formula": "Y3Zn2Ge4", "space_group": "C2/m", "property": "orbital make-up of the electronic states", "method": {"name": "r²SCAN, with Löwdin's projections of the states", "program": "our DFT code", "known_error": "In our tests on 61 crystals, our DFT code and VASP agreed within 0.05 eV on a centre and 1 point on a share nine times in ten, but another choice of orbitals often changes a share by 10 to 60% of itself, and typically moves a centre by 0.1 eV, or by 0.3 for an early metal's d and 0.7 for a metal's p."}, "notes": ["Our DFT code projects the states on free atoms' orbitals, made orthogonal by Löwdin's method, and our own script averages over energy, so counts and shares are approximate.", "A shell's centre is the mean energy of the middle 80% of its filled states, over all its element's atoms, and its marks are the means around their 10% and 90% points. Its count includes its share of the bonds, so a formally empty shell has one too.", "In our tests against measurement (in arXiv:1505.05245 and arXiv:2007.11150), r²SCAN put the d states of Zn and Cd 1.6 to 3.2 eV too high.", "Energies are from the Fermi level, and states are counted down to −17 eV. A shell may have gaps between its marks, so its centre is a mean and needn't be a level. Weight in a distant band can pull a mark far out, and the centre too.", "Densities of states are of both spins, and are converged to about 5%, except beside narrow peaks and in dips. Those at the Fermi level are averaged over about 0.1 eV, so beside a steep edge they take in its tail.", "The rest of the states lies in shells that aren't named, such as most elements' outer s, or in no orbital, as between the atoms. Most metals' empty p shells aren't projected on, so their neighbours' counts and shares take in part of that weight.", "The d shell of Y is wide enough to take in part of the neighbours' states, so its weight in the filled states and at the Fermi level can be too high."], "structure": {"cell": {"a": 11.176, "b": 4.117, "c": 8.512, "beta": 111.47}, "sites": [["Y", "2a", 0, 0, 0], ["Y", "4i", 0.3781, 0, 0.3094], ["Zn", "4i", 0.3144, 0, 0.6578], ["Ge", "4i", 0.0865, 0, 0.3944], ["Ge", "4i", 0.2877, 0, 0.9396]], "relaxed_in": "r²SCAN", "starting_structure": "a calculated one from the Alexandria database"}, "values": {"filled_shells": {"Y 4d": {"electrons_per_atom": 2.2, "centre_eV": -2.66, "lower_mark_eV": -8.2, "upper_mark_eV": -0.4}, "Zn 3d": {"electrons_per_atom": 9.9, "centre_eV": -7.94, "lower_mark_eV": -8.3, "upper_mark_eV": -7.6}, "Ge 4s": {"electrons_per_atom": 1.4, "centre_eV": -9.07, "lower_mark_eV": -11.1, "upper_mark_eV": -4.3}, "Ge 4p": {"electrons_per_atom": 3.2, "centre_eV": -3.15, "lower_mark_eV": -6.7, "upper_mark_eV": -1.0}}, "states_at_the_fermi_level_per_eV_per_atom": 0.36, "mean_states_per_eV_per_atom_in_ranges_from_the_fermi_level": {"−1.5 to 0 eV": 0.39, "−0.3 to 0 eV": 0.36, "0 to 0.3 eV": 0.34, "0 to 1.5 eV": 0.4}, "shares_at_the_fermi_level_percent": {"Y 4d": 61, "Ge 4p": 25, "Ge 4s": 3, "Zn 3d": 1, "the rest": 10}, "states_at_the_fermi_level_per_eV_per_atom_of_its_element": {"Y 4d": 0.66, "Zn 3d": 0.014, "Ge 4s": 0.027, "Ge 4p": 0.21}}, "ground_state": {"method": "r²SCAN", "program": "our DFT code", "energy_above_hull_meV_per_atom": 70, "magnetic_order": "none"}, "notes_on_the_results": {"notes": ["Within 1.5 eV of the Fermi level the density of states, per eV and atom and averaged over about 0.1 eV, is highest (0.59) at +1.30 eV. Within 1.5 eV of the Fermi level it is lowest (0.18) at +0.40 eV."]}, "run_times": {"this_property": ["Our DFT code, r²SCAN single point with density of states (9 atoms, 405 k-points, 2,601-point k-mesh for the density of states): 49 s on 16 vCPUs (AMD EPYC)."]}}